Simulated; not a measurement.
{"material": "amorphous Si₂₉B₂₇Al₂₅Ge₁₉ oxide", "nominal_atomic_percent": {"Al": 9.12, "B": 9.85, "Ge": 6.93, "O": 63.5, "Si": 10.58}, "how_its_cells_were_made": "The learned potential PET-MAD-S 1.6 cooled 6 melts of about 100 atoms (starting temperature 4000 to 4500 K) at 110 to 120 K/ps, with its pressure corrected to DFT's, to 45% of their starting temperature, and then to 300 K in a few ps. VASP, in r²SCAN+rVV10 without spin, then relaxed each glass's atoms and volume at 0 K. Springs kept the hot anions from pairing. So fast a quench leaves more disorder than a real glass has, and the composition may really crystallise or unmix.", "cell": "Number 3 of 4. One cell's values scatter about the glass's.", "atoms_in_the_cell": {"Al": 9, "B": 9, "Ge": 7, "O": 63, "Si": 11}, "structure": {"method": "A learned potential's quench, last relaxed in r²SCAN+rVV10 by our DFT code.", "cubic_cell_side_angstrom": 10.966, "positions_angstrom": {"Al": [[10.82, 6.1, 6.21], [6.54, 1.3, 9.5], [6.49, 6.75, 9.81], [7.62, 6.9, 6.73], [9.03, 5.26, 4.45], [5.57, 0.56, 0.93], [10.21, 3.59, 1.06], [9.54, 8.9, 0.81], [6.9, 3.25, 1.45]], "B": [[3.47, 4.66, 7.0], [1.04, 10.57, 0.93], [2.83, 8.95, 4.94], [2.22, 6.79, 7.13], [3.0, 0.92, 2.08], [9.46, 10.1, 4.32], [9.53, 9.52, 6.6], [7.26, 3.01, 4.31], [5.38, 5.57, 5.59]], "Ge": [[8.34, 6.06, 1.5], [5.53, 1.61, 6.31], [2.75, 6.26, 1.55], [9.67, 1.65, 9.72], [1.03, 10.68, 3.79], [4.87, 7.41, 3.6], [0.05, 4.2, 8.97]], "O": [[5.64, 4.35, 1.11], [2.98, 7.7, 7.8], [9.81, 8.55, 7.53], [3.79, 8.0, 4.85], [6.52, 2.75, 5.45], [7.12, 8.45, 6.18], [4.01, 7.33, 2.06], [8.42, 3.69, 4.5], [9.03, 9.03, 10.13], [2.66, 1.28, 8.77], [3.86, 0.6, 1.16], [6.39, 10.81, 2.21], [1.57, 3.5, 9.38], [8.2, 0.9, 9.42], [5.76, 1.78, 8.02], [10.62, 7.12, 9.51], [5.47, 5.36, 9.65], [7.29, 6.7, 0.38], [3.59, 3.45, 7.6], [4.11, 3.11, 10.14], [6.51, 1.97, 0.27], [1.67, 0.23, 2.1], [8.52, 4.24, 1.21], [6.72, 9.92, 8.25], [6.05, 10.94, 5.89], [10.95, 0.88, 8.83], [1.48, 7.02, 0.58], [10.79, 5.17, 7.64], [8.41, 6.24, 3.18], [6.85, 2.66, 3.06], [7.96, 7.04, 8.59], [10.85, 4.88, 10.77], [4.2, 4.97, 5.9], [1.56, 0.06, 10.76], [1.56, 9.88, 8.39], [5.53, 5.95, 4.25], [8.63, 10.52, 6.77], [2.71, 9.7, 6.06], [9.57, 3.26, 9.01], [5.52, 8.17, 9.81], [1.48, 0.98, 4.86], [9.89, 7.01, 1.03], [10.3, 10.75, 3.45], [9.07, 6.32, 5.9], [3.21, 1.79, 3.09], [0.1, 9.67, 1.12], [8.13, 10.12, 4.15], [4.15, 9.93, 8.31], [5.63, 10.85, 10.25], [10.88, 5.2, 4.62], [1.96, 3.51, 4.58], [10.12, 9.43, 5.36], [0.22, 3.78, 2.45], [2.49, 5.48, 7.43], [1.98, 9.23, 3.87], [3.29, 5.17, 0.35], [1.22, 7.15, 6.29], [10.17, 2.0, 0.4], [8.28, 8.97, 1.9], [6.34, 5.78, 6.5], [2.03, 5.62, 3.0], [3.89, 1.77, 5.63], [6.16, 8.5, 3.39]], "Si": [[7.2, 9.62, 2.88], [2.7, 2.05, 4.61], [5.46, 9.61, 9.19], [0.09, 6.52, 10.94], [2.86, 9.3, 7.62], [1.05, 4.48, 3.63], [4.7, 4.52, 10.79], [3.01, 2.85, 8.98], [9.32, 7.99, 8.97], [1.44, 0.3, 9.17], [7.08, 9.97, 6.68]]}}, "density": {"method": "The volume that VASP's r²SCAN+rVV10 gave after the learned potential's quench.", "known_error": "It was 4% from the measured density (root mean square) in 45 oxide glasses and dense films.", "g_per_cm3": 2.73}, "thermal_conductivity": {"method": "Calculated by the harmonic theory of Allen and Feldman, in r²SCAN+rVV10 without spin, by our plane-wave PAW DFT code. That relaxed the cell's atoms again at its volume, to 0.003 eV/Å, and found its force constants by perturbation theory, at 500 eV and Γ. They were interpolated to 4×4×4 wavevectors, with the long-ranged forces of the Born charges. A mode's diffusivity sums its couplings to the others by the heat flux, and we gave that sum's delta function a Gaussian's standard deviation of 1.5 meV, which is four spacings of the lower half of the modes. The modes have Bose–Einstein statistics, and the structure is frozen at every temperature. Anharmonicity, the long free paths of sound waves, any electrons' heat and a film's interfaces are left out.", "known_error": "It usually reads low, and it failed its check on films. For about 55 bulk oxide glasses at room temperature, it gave a median 0.8 of the measured value, and 0.65 to 1.1 for eight in ten. About a quarter of those were measured as diffusivities, which we multiplied by our own heat capacities. For 19 oxide and nitride films the median was 0.8 too, but that range was 0.5 to 1.6, and it predicted the changes between one laboratory's films no better than assuming none. In–Zn and In–Ga–Zn oxides read 0.45 to 0.75, and no oxide of Hf or Zr could be checked. Other temperatures are nearly unchecked, and the cold values can be much lower still, as Si₃N₄'s was at 100 K.", "at_300_k_w_per_m_k": 0.758, "along_x_y_and_z_at_300_k_w_per_m_k": [0.8, 0.662, 0.811], "by_temperature_w_per_m_k": {"100 K": 0.421, "150 K": 0.557, "200 K": 0.647, "250 K": 0.71, "300 K": 0.758, "400 K": 0.822, "500 K": 0.863, "600 K": 0.89}}, "dielectric_response": {"method": "Perturbation theory in r²SCAN+rVV10 by our DFT code, on a shifted 2×2×2 mesh, with the ions' part from the harmonic modes at Γ. One soft mode can dominate that part in a cell.", "known_error": "These weren't themselves checked against measurements. In 356 oxide cells both constants were a median 2% above those of a method in VASP, whose static constant erred by about 25% against measured oxides. That one was 1.6 to 1.8 times too high for five of nine films with much La or Zr, and only 0.4 to 0.6 of the four highest measured constants, those of Nb₂O₅, SrTa₂O₆, LaLuO₃ and a bismuth borate.", "electronic_dielectric_constant": 2.43, "static_dielectric_constant": 5.18, "mean_born_charges_e": {"Al": 2.74, "B": 2.24, "Ge": 3.25, "O": -1.65, "Si": 3.29}}, "notes_on_the_results": {"remarks": ["One melt gave no relaxation. The run was lost.", "One melt gave no relaxation. The relaxation stalled."]}, "run_times": ["r²SCAN+rVV10 relaxation, perturbation theory with a field and Allen–Feldman sums in our DFT code (99 atoms): 462 s on 16 vCPUs (AMD EPYC)."]}